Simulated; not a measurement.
{"formula": "CsAlTe3", "space_group": "P2_1/c", "property": "relaxed structure and formation energy", "method": {"name": "r²SCAN+rVV10", "program": "dft", "known_error": "On compounds with a large volume per atom in our tests, it missed measured formation enthalpies by 0.06 eV per atom and volumes by 1.7% on average. Its competing phases and elements may have used one too. Put on one zero, their energies agreed within 0.13 meV per atom in nine of ten, but about one magnetic run in fifty ended in another state."}, "notes": ["A learned potential took the relaxation's first steps, and DFT finished it. No distortion of lower symmetry was looked for, except any that an order of spins or orbitals brings, so the crystal may be unstable against one.", "The values with spin–orbit coupling rest on a further run, with no atom moved. All the others leave it out.", "The hull is built from a list of measured and predicted phases of these elements, in the same method. Most of those were relaxed by a learned potential and then loosely by DFT, which in a few left the potential's cell as it was.", "A label such as Te1 counts that element's sites, in the structure's order.", "The formation energy is relative to bcc Cs, fcc Al and trigonal Te.", "Our list of phases has no other structure of this formula, so none was compared.", "The gap in r²SCAN+rVV10 is typically 20 to 30% too narrow, by our tests."], "structure": {"cell": {"a": 8.08, "b": 13.905, "c": 7.183, "beta": 103.12}, "sites": [["Cs", "4e", 0.2392, 0.0794, 0.2067], ["Al", "4e", 0.3246, 0.7263, 0.3483], ["Te", "4e", 0.044, 0.6789, 0.8547], ["Te", "4e", 0.2248, 0.5687, 0.1546], ["Te", "4e", 0.49, 0.1676, 0.8261]], "relaxed_in": "r²SCAN+rVV10", "before_relaxation": {"source": "a calculated one from the Materials Project", "space_group": "P2_1/c", "cell": {"a": 8.297, "b": 14.127, "c": 7.282, "beta": 103.92}, "sites": [["Cs", "4e", 0.2452, 0.0797, 0.2113], ["Al", "4e", 0.3218, 0.727, 0.3471], ["Te", "4e", 0.0482, 0.6793, 0.8532], ["Te", "4e", 0.2191, 0.5715, 0.1572], ["Te", "4e", 0.4962, 0.1711, 0.8269]]}}, "values": {"formation_energy_eV_per_atom": -0.792, "energy_above_hull_meV_per_atom": 8, "cohesive_energy_eV_per_atom": 3.2, "band_gap_eV": 1.52, "gap_is_direct": false, "least_direct_gap_eV": 1.72, "density_g_per_cm3": 4.59, "volume_Å3_per_atom": 39.3, "magnetic_order": "none", "formation_energy_with_spin_orbit_eV_per_atom": -0.785, "band_gap_with_spin_orbit_eV": 1.48, "least_direct_gap_with_spin_orbit_eV": 1.65, "dimensions_of_bonding": 3, "is_polar": false, "nearest_neighbours_Å": {"Al–Te": 2.61, "Cs–Te": 3.84}, "neighbours": {"Cs": "12 Te at 3.84 to 4.62 Å and 1 Al at 4.17 Å", "Al": "4 Te (1 at 2.61, 2 at 2.62 and 1 at 2.63 Å) [AlTe₄ tetrahedron, angles 105 to 118°]", "Te1": "1 Al at 2.63 Å, 1 Te at 2.77 Å (Al–Te–Te 89°) and 4 Cs at 4.03 to 4.51 Å", "Te2": "1 Al at 2.62 Å, 1 Te at 2.77 Å (Al–Te–Te 90°) and 4 Cs at 3.84 to 4.45 Å", "Te3": "2 Al at 2.61 and 2.62 Å (89° apart) and 4 Cs (3 at 3.95 to 4.11 and 1 at 4.62 Å)"}, "shortest_distances_of_other_pairs_Å": {"Al–Al": 3.65}, "lowest_mixture_of_other_formulas": [{"formula": "CsAlTe2", "space_group": "C2/c", "share_of_atoms": 0.8, "formation_energy_eV_per_atom": -1.0, "structure_is_from": "Alexandria"}, {"formula": "Te", "share_of_atoms": 0.2}], "energy_above_that_mixture_meV_per_atom": 8}, "notes_on_the_results": {"notes": ["Through its 4 Te, Al shares corners with 2 Al (Al–Te–Al 89°). That count leaves out Cs.", "The relaxed crystal is itself among the listed phases, one from the Materials Project, and the Materials Project or the COD lists a sample in its space group.", "No moments survive from a start with parallel spins.", "The band gap is indirect, from Γ to the zone-boundary point k = (0.5, 0, 0). The least direct gap lies at a point near k = (0.02, 0, 0.2). Here k is in the reciprocal axes of the conventional cell."]}, "run_times": {"relaxation_and_ground_state": ["r²SCAN+rVV10 single point (20 atoms, 12 k-points, spin-polarised): 19 s on 16 vCPUs (AMD EPYC).", "r²SCAN+rVV10 single point (20 atoms, 8 k-points): 9 s on 4 vCPUs (AMD EPYC).", "r²SCAN+rVV10 relaxation, 2 runs (20 atoms): 16 s (48 k-points, 2 steps) and 28 s (12 k-points, 10 steps) on 16 vCPUs (AMD EPYC).", "r²SCAN+rVV10 single point with band energies, 3 runs (20 atoms, 12 k-points): from 13 s (bands at 14 k-points) to 38 s (bands at 81 k-points) on 16 vCPUs (AMD EPYC), summing to 70 s.", "r²SCAN+rVV10+SOC single point with band energies (20 atoms, 8 k-points, bands at 14 k-points): 32 s on 16 vCPUs (AMD EPYC).", "Together these used 45 vCPU-minutes."]}}